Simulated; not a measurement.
{"material": "amorphous Sc₀.₉Lu₀.₁O₁.₅ on monolayer WS₂", "family": "amorphous insulators on monolayer channels", "design": {"channel": "WS2", "host": "Sc", "guest": "Lu", "share": 0.1, "nitrogen": 0}, "what": "one periodic stack of amorphous Sc₀.₉Lu₀.₁O₁.₅ and monolayer WS₂, with two interfaces", "formula": "Lu5Sc43W12H8O76S24", "method": "A stack is periodic, with one perfect trigonal prismatic sheet of 12 formula units between the two faces of a film of the insulator. The film was melted and quenched alone by the learned potential PET-MAD, with every mass set to 25 u, and four hydrogens on each face, which extra anions balance (two H₂O in an oxide). Restraints kept it within 21 Å, the anions apart, and each hydrogen on an anion near its face. That potential, with D3's dispersion, laid the sheet on the film and set the stack's height. Then r²SCAN+rVV10 relaxed its atoms for up to about eight steps at Γ, and r²SCAN at one other k-point lined up the sheet and the film's middle by the potentials at their atoms. The insulator's edges are medians over 6 cells of the glass alone, which PET-MAD quenched and r²SCAN relaxed. They are from PBE0 with 1/ε∞ of exact exchange, in one snapshot of PET-MAD's zero-point and 300 K vibrations. The sheet is cut from the 2H crystal, as r²SCAN+rVV10 relaxes that. Its edges are the free sheet's in HSE06, each moved as spin–orbit coupling moves r²SCAN's. The code is our DFT code, but for the crystal, the spin–orbit shifts and the glass's ε∞, which are VASP's.", "check_against_measurements": {"summary": "This method failed its check, against 20 barriers for holes by photoemission on MoS₂ and WS₂ of one or more layers. A change of insulator was 1.31 eV off (root mean square), where 0.5 was allowed and predicting no change gives 1.28. The values were 1.0 eV off, and the worst, one each of TiO₂ and ZnO, 2.5 eV. Three changes of channel on silica were 0.95 eV off, against 0.57. Six conduction edges by internal photoemission were from 0.4 eV too low to 1.4 eV too high. These figures are from before hydrogen was tethered to the anions in the melt. The channel's gap, which the barrier for electrons subtracts, is unchecked, as are the density, the permittivity and the bonds.", "properties": {}}, "caveats": ["The barriers rest on the dipoles of the film's faces, which the potential and the assumed amount of hydrogen set, and the standard errors leave that out. The potential feels no long-range field, and nothing keeps a film unpolarised. So a stack's barriers are for the film's middle, between faces whose own can differ by 2 eV. An insulator that is grown on a sheet may meet it quite differently, and its screening of the sheet's gap isn't included.", "A stack has a gap if r²SCAN gives it over 0.3 eV at its one k-point. The others are averaged in, and the mean is unsound if they are the majority.", "By our own rule, a cell is partly crystallised if its cations' strongest Bragg peak is over half a perfect crystal's. Glassy ones have 0.15 to 0.4 of it, and some lie between.", "The hybrid's gaps of these glasses can miss those of real films by about 2 eV either way. Silica's is 9.9 eV against a measured 8.9 (Afanas'ev and Stesmans, 2000).", "The quick quench leaves defects in some films, such as molecules of water, or silicon with under four anions."], "this_stack": {"electron_barrier_ev": 2.711, "hole_barrier_ev": 1.094, "r2scan_gap_at_one_k_point_ev": 2.285}, "mean_of_all_stacks": {"electron_barrier_ev": 2.48, "hole_barrier_ev": 1.322, "percent_with_a_gap": 93.75}, "partly_crystallised": false, "strongest_bragg_peak_of_the_cations": 0.344, "closest_pair_across_without_hydrogen": {"atoms": "S–O", "angstrom": 3.0}, "hydrogens_on_no_anion": 0, "oxygens_with_two_or_more_hydrogens": 0, "quench_ps": 15.3, "structure_from_learned_potential": {"lattice_angstrom": [[10.97, 0.0, 0.0], [-5.485, 9.5, 0.0], [0.0, 0.0, 23.674]], "sites_fractional": [["W", 0.1663, 0.6716, 0.0659], ["S", 0.8345, 0.3382, 0.0027], ["S", 0.8337, 0.3365, 0.1329], ["W", 0.3326, 0.0036, 0.0662], ["S", 0.9988, 0.6702, 0.0004], ["S", 0.0005, 0.671, 0.1327], ["W", 0.1667, 0.1703, 0.0663], ["S", 0.8327, 0.8361, 0.0], ["S", 0.8316, 0.8364, 0.1321], ["W", 0.3331, 0.5039, 0.0657], ["S", 0.9997, 0.1707, 0.0001], ["S", 0.9978, 0.1673, 0.1309], ["W", 0.4996, 0.8383, 0.0656], ["S", 0.1668, 0.5038, 0.0004], ["S", 0.1666, 0.505, 0.1309], ["W", 0.499, 0.3363, 0.0668], ["S", 0.1659, 0.0037, 0.0002], ["S", 0.1668, 0.0044, 0.1328], ["W", 0.6663, 0.6699, 0.066], ["S", 0.3333, 0.3369, 0.0004], ["S", 0.3323, 0.3385, 0.1329], ["W", 0.8313, 0.0024, 0.0657], ["S", 0.5001, 0.6704, 0.9998], ["S", 0.499, 0.6719, 0.1308], ["W", 0.6658, 0.1694, 0.0668], ["S", 0.3328, 0.8377, 0.9998], ["S", 0.3329, 0.8372, 0.1323], ["W", 0.8337, 0.5047, 0.0671], ["S", 0.5003, 0.1711, 0.0003], ["S", 0.4994, 0.1697, 0.1324], ["W", 0.9996, 0.8369, 0.0666], ["S", 0.666, 0.5024, 0.0004], ["S", 0.666, 0.503, 0.1323], ["W", 0.0005, 0.3367, 0.0665], ["S", 0.6666, 0.005, 0.9996], ["S", 0.6659, 0.0034, 0.1322], ["Sc", 0.7453, 0.9582, 0.3208], ["Sc", 0.5085, 0.7312, 0.7235], ["O", 0.7701, 0.4413, 0.6687], ["O", 0.9074, 0.1617, 0.3346], ["O", 0.0335, 0.5993, 0.3225], ["O", 0.43, 0.9242, 0.5696], ["O", 0.2067, 0.41, 0.4546], ["O", 0.8447, 0.2177, 0.6764], ["O", 0.2095, 0.1839, 0.7554], ["O", 0.5563, 0.4023, 0.7944], ["Sc", 0.9817, 0.7778, 0.3254], ["O", 0.0379, 0.3515, 0.7684], ["O", 0.4038, 0.7691, 0.6623], ["O", 0.1036, 0.6343, 0.4728], ["O", 0.9016, 0.7725, 0.6269], ["Sc", 0.3719, 0.3927, 0.7695], ["O", 0.0622, 0.3366, 0.2377], ["O", 0.8017, 0.5423, 0.4412], ["Sc", 0.2258, 0.5619, 0.648], ["O", 0.0664, 0.8469, 0.4013], ["Sc", 0.3162, 0.8922, 0.6417], ["O", 0.5657, 0.2516, 0.5662], ["Sc", 0.9722, 0.3588, 0.3096], ["O", 0.1615, 0.7238, 0.6012], ["Lu", 0.4894, 0.8599, 0.4112], ["Sc", 0.7356, 0.6723, 0.5633], ["Sc", 0.6926, 0.246, 0.6268], ["O", 0.2749, 0.0676, 0.633], ["O", 0.9978, 0.0452, 0.6592], ["Sc", 0.3982, 0.298, 0.3906], ["Sc", 0.5712, 0.1683, 0.3225], ["Sc", 0.5851, 0.8999, 0.607], ["O", 0.0561, 0.3982, 0.8767], ["O", 0.4865, 0.2453, 0.26], ["O", 0.6554, 0.9938, 0.4719], ["Sc", 0.2825, 0.7411, 0.5234], ["Sc", 0.6774, 0.3249, 0.8243], ["O", 0.3793, 0.6764, 0.4638], ["Lu", 0.4081, 0.2935, 0.5989], ["Sc", 0.667, 0.4965, 0.7248], ["O", 0.3314, 0.4603, 0.8361], ["Sc", 0.8142, 0.1726, 0.4229], ["O", 0.8676, 0.5944, 0.5436], ["O", 0.44, 0.46, 0.3229], ["O", 0.9141, 0.4012, 0.5887], ["O", 0.9894, 0.1004, 0.8649], ["Sc", 0.0698, 0.9743, 0.5946], ["O", 0.7522, 0.2414, 0.8828], ["O", 0.6532, 0.6652, 0.7149], ["Sc", 0.0438, 0.0218, 0.805], ["Sc", 0.228, 0.7361, 0.288], ["O", 0.6063, 0.866, 0.263], ["O", 0.618, 0.7781, 0.369], ["Sc", 0.2544, 0.0099, 0.4409], ["O", 0.9769, 0.0629, 0.5505], ["O", 0.4193, 0.9582, 0.2744], ["Sc", 0.493, 0.682, 0.298], ["O", 0.1698, 0.4214, 0.3392], ["Sc", 0.9836, 0.7422, 0.4759], ["O", 0.7727, 0.3268, 0.3002], ["Sc", 0.9517, 0.595, 0.62], ["Sc", 0.0409, 0.094, 0.3597], ["Sc", 0.0478, 0.2117, 0.7084], ["O", 0.5533, 0.4937, 0.5549], ["Sc", 0.1052, 0.2126, 0.4854], ["O", 0.2599, 0.9066, 0.7277], ["O", 0.6696, 0.811, 0.5644], ["O", 0.124, 0.9214, 0.515], ["Sc", 0.8012, 0.9522, 0.5031], ["O", 0.6435, 0.0551, 0.3647], ["Sc", 0.942, 0.2262, 0.5915], ["O", 0.0587, 0.5878, 0.6976], ["O", 0.3347, 0.7143, 0.3508], ["Lu", 0.9175, 0.4359, 0.498], ["O", 0.6796, 0.9026, 0.6803], ["O", 0.197, 0.1612, 0.4196], ["O", 0.5883, 0.6039, 0.2419], ["Sc", 0.5467, 0.0871, 0.5093], ["Sc", 0.2485, 0.3749, 0.2773], ["O", 0.5307, 0.8885, 0.7759], ["Sc", 0.8442, 0.8644, 0.6953], ["O", 0.3093, 0.6107, 0.2475], ["O", 0.3623, 0.0926, 0.358], ["Lu", 0.0514, 0.7208, 0.7669], ["O", 0.9071, 0.9133, 0.3224], ["Sc", 0.5982, 0.4447, 0.2849], ["O", 0.2639, 0.2966, 0.5426], ["O", 0.7519, 0.2308, 0.7784], ["O", 0.8403, 0.5091, 0.7806], ["Sc", 0.9002, 0.396, 0.7256], ["O", 0.7766, 0.6106, 0.3301], ["O", 0.8009, 0.7691, 0.4815], ["Sc", 0.2958, 0.0689, 0.2775], ["Sc", 0.1982, 0.5115, 0.8122], ["O", 0.4625, 0.3387, 0.6884], ["O", 0.4545, 0.1238, 0.8054], ["O", 0.3279, 0.5374, 0.7275], ["Lu", 0.6843, 0.6452, 0.4079], ["O", 0.92, 0.0621, 0.4332], ["O", 0.9477, 0.258, 0.5049], ["O", 0.5983, 0.3487, 0.3649], ["O", 0.5349, 0.0969, 0.6817], ["O", 0.1638, 0.9235, 0.836], ["O", 0.118, 0.3481, 0.6436], ["O", 0.5055, 0.4738, 0.4442], ["O", 0.4365, 0.1984, 0.4663], ["O", 0.2153, 0.7036, 0.8127], ["O", 0.7152, 0.1003, 0.5799], ["O", 0.3049, 0.59, 0.5692], ["Sc", 0.6961, 0.0591, 0.7304], ["Sc", 0.3626, 0.9001, 0.7967], ["O", 0.9486, 0.8386, 0.7584], ["Sc", 0.3712, 0.5037, 0.5085], ["O", 0.1437, 0.8621, 0.2728], ["Sc", 0.9124, 0.2128, 0.8355], ["O", 0.9445, 0.3891, 0.4019], ["Sc", 0.8215, 0.4654, 0.3668], ["Sc", 0.6045, 0.3784, 0.4889], ["O", 0.8843, 0.0608, 0.7614], ["O", 0.3735, 0.9247, 0.4631], ["O", 0.7105, 0.2672, 0.4704], ["O", 0.1952, 0.1781, 0.2961], ["Sc", 0.3695, 0.1317, 0.7139], ["Sc", 0.188, 0.5471, 0.4083], ["H", 0.6551, 0.6762, 0.2173], ["H", 0.0128, 0.2653, 0.2093], ["H", 0.4911, 0.9376, 0.2596], ["H", 0.3273, 0.621, 0.2073], ["H", 0.1513, 0.9007, 0.8758], ["H", 0.3885, 0.1347, 0.8289], ["H", 0.7771, 0.269, 0.9217], ["H", 0.1055, 0.3812, 0.9065]]}, "structure_after_r2scan": {"lattice_angstrom": [[10.97, 0.0, 0.0], [-5.485, 9.5, 0.0], [0.0, 0.0, 23.674]], "sites_fractional": [["W", 0.2274, 0.705, 0.0589], ["S", 0.8957, 0.3734, 0.9957], ["S", 0.8944, 0.3708, 0.1264], ["W", 0.394, 0.0377, 0.0599], ["S", 0.0596, 0.7042, 0.9934], ["S", 0.062, 0.7052, 0.1263], ["W", 0.2277, 0.2042, 0.0592], ["S", 0.8943, 0.8705, 0.9927], ["S", 0.8931, 0.871, 0.1258], ["W", 0.3949, 0.5378, 0.0586], ["S", 0.0612, 0.2043, 0.9929], ["S", 0.0598, 0.2017, 0.1247], ["W", 0.5609, 0.8719, 0.0585], ["S", 0.2275, 0.5376, 0.9928], ["S", 0.2281, 0.5377, 0.1241], ["W", 0.56, 0.3704, 0.0603], ["S", 0.2272, 0.0371, 0.9933], ["S", 0.2275, 0.0381, 0.1263], ["W", 0.7274, 0.7045, 0.0591], ["S", 0.3948, 0.3704, 0.9929], ["S", 0.3926, 0.3712, 0.126], ["W", 0.8934, 0.0368, 0.0586], ["S", 0.5614, 0.7048, 0.9922], ["S", 0.5603, 0.7062, 0.1242], ["W", 0.7269, 0.2042, 0.06], ["S", 0.3935, 0.8719, 0.9926], ["S", 0.3946, 0.8705, 0.1255], ["W", 0.8941, 0.5387, 0.0606], ["S", 0.5601, 0.2046, 0.9938], ["S", 0.5606, 0.2036, 0.1266], ["W", 0.0603, 0.871, 0.0598], ["S", 0.727, 0.5363, 0.9937], ["S", 0.7268, 0.5381, 0.1265], ["W", 0.0612, 0.3702, 0.0596], ["S", 0.7278, 0.0392, 0.9925], ["S", 0.7272, 0.0369, 0.1256], ["Sc", 0.7284, 0.9483, 0.322], ["Sc", 0.4923, 0.7229, 0.7255], ["O", 0.7542, 0.4313, 0.6704], ["O", 0.8867, 0.1549, 0.3331], ["O", 0.0156, 0.5866, 0.323], ["O", 0.4141, 0.9149, 0.5714], ["O", 0.1918, 0.4004, 0.4573], ["O", 0.8288, 0.2079, 0.6786], ["O", 0.1927, 0.1719, 0.7573], ["O", 0.5434, 0.3996, 0.7973], ["Sc", 0.9624, 0.7712, 0.3261], ["O", 0.0223, 0.3432, 0.7706], ["O", 0.387, 0.7581, 0.6643], ["O", 0.0866, 0.6234, 0.475], ["O", 0.8854, 0.7643, 0.6277], ["Sc", 0.3557, 0.3817, 0.7732], ["O", 0.0533, 0.3342, 0.2361], ["O", 0.7851, 0.5335, 0.4423], ["Sc", 0.2062, 0.5537, 0.6499], ["O", 0.0498, 0.8318, 0.4024], ["Sc", 0.3016, 0.8841, 0.6439], ["O", 0.5481, 0.2423, 0.5687], ["Sc", 0.9559, 0.3532, 0.3089], ["O", 0.1454, 0.7155, 0.6036], ["Lu", 0.4725, 0.8489, 0.4138], ["Sc", 0.7191, 0.6649, 0.5651], ["Sc", 0.6744, 0.2349, 0.6294], ["O", 0.2581, 0.0577, 0.6357], ["O", 0.9797, 0.037, 0.6601], ["Sc", 0.3837, 0.2905, 0.3957], ["Sc", 0.554, 0.1584, 0.3245], ["Sc", 0.5699, 0.8919, 0.6092], ["O", 0.0456, 0.3864, 0.8806], ["O", 0.4687, 0.2355, 0.2614], ["O", 0.6387, 0.9868, 0.4739], ["Sc", 0.2652, 0.7319, 0.5257], ["Sc", 0.6627, 0.3189, 0.8246], ["O", 0.3646, 0.6674, 0.4671], ["Lu", 0.3915, 0.2854, 0.6018], ["Sc", 0.6499, 0.4876, 0.7259], ["O", 0.3068, 0.439, 0.8409], ["Sc", 0.7955, 0.1646, 0.4244], ["O", 0.844, 0.5788, 0.5453], ["O", 0.423, 0.4513, 0.3283], ["O", 0.9051, 0.3957, 0.5917], ["O", 0.9737, 0.0931, 0.8677], ["Sc", 0.0531, 0.9651, 0.5958], ["O", 0.7543, 0.2555, 0.8843], ["O", 0.6366, 0.6559, 0.7148], ["Sc", 0.0262, 0.0119, 0.8074], ["Sc", 0.2101, 0.7279, 0.2919], ["O", 0.5909, 0.8509, 0.2635], ["O", 0.6012, 0.7687, 0.3701], ["Sc", 0.2356, 0.999, 0.4417], ["O", 0.9597, 0.0528, 0.5516], ["O", 0.402, 0.9483, 0.2768], ["Sc", 0.4737, 0.6714, 0.3002], ["O", 0.147, 0.4005, 0.3432], ["Sc", 0.9655, 0.7307, 0.4768], ["O", 0.7545, 0.3185, 0.3015], ["Sc", 0.9344, 0.5859, 0.6215], ["Sc", 0.0253, 0.0957, 0.3594], ["Sc", 0.0311, 0.2017, 0.7106], ["O", 0.5353, 0.4855, 0.5587], ["Sc", 0.0889, 0.2027, 0.4873], ["O", 0.2439, 0.8959, 0.73], ["O", 0.6547, 0.8045, 0.566], ["O", 0.1046, 0.91, 0.5164], ["Sc", 0.7849, 0.9437, 0.5039], ["O", 0.6249, 0.0439, 0.3661], ["Sc", 0.9264, 0.2164, 0.5937], ["O", 0.043, 0.5792, 0.6994], ["O", 0.3168, 0.7017, 0.3539], ["Lu", 0.9017, 0.4258, 0.5006], ["O", 0.6635, 0.8941, 0.6826], ["O", 0.1791, 0.1514, 0.4204], ["O", 0.5483, 0.5753, 0.2401], ["Sc", 0.5279, 0.078, 0.511], ["Sc", 0.2355, 0.368, 0.2812], ["O", 0.5122, 0.8797, 0.7779], ["Sc", 0.8278, 0.8556, 0.6965], ["O", 0.2846, 0.5999, 0.2521], ["O", 0.345, 0.085, 0.3599], ["Lu", 0.034, 0.7101, 0.7688], ["O", 0.894, 0.91, 0.3241], ["Sc", 0.5794, 0.4335, 0.288], ["O", 0.246, 0.2854, 0.5454], ["O", 0.7352, 0.2217, 0.7797], ["O", 0.8247, 0.5001, 0.7817], ["Sc", 0.8849, 0.3869, 0.7268], ["O", 0.7582, 0.6021, 0.3306], ["O", 0.7837, 0.7597, 0.483], ["Sc", 0.2785, 0.0609, 0.28], ["Sc", 0.1845, 0.5034, 0.8137], ["O", 0.4457, 0.3281, 0.6919], ["O", 0.4395, 0.1169, 0.8066], ["O", 0.3122, 0.5296, 0.734], ["Lu", 0.6657, 0.634, 0.4096], ["O", 0.9027, 0.0564, 0.4333], ["O", 0.9305, 0.2477, 0.5069], ["O", 0.5816, 0.3398, 0.3672], ["O", 0.5192, 0.085, 0.6832], ["O", 0.1497, 0.9164, 0.8369], ["O", 0.1037, 0.34, 0.6471], ["O", 0.4907, 0.4653, 0.4485], ["O", 0.4203, 0.1897, 0.4685], ["O", 0.1964, 0.694, 0.8161], ["O", 0.7002, 0.0929, 0.5822], ["O", 0.2857, 0.5802, 0.5717], ["Sc", 0.6773, 0.0495, 0.7325], ["Sc", 0.3443, 0.8905, 0.8], ["O", 0.933, 0.83, 0.7596], ["Sc", 0.3549, 0.495, 0.5117], ["O", 0.1267, 0.8539, 0.2746], ["Sc", 0.8976, 0.2055, 0.8363], ["O", 0.9283, 0.3808, 0.4035], ["Sc", 0.8067, 0.4579, 0.3683], ["Sc", 0.5902, 0.3706, 0.4925], ["O", 0.8691, 0.053, 0.7641], ["O", 0.3555, 0.915, 0.4649], ["O", 0.6942, 0.2594, 0.4729], ["O", 0.1759, 0.1686, 0.2944], ["Sc", 0.3466, 0.1192, 0.7164], ["Sc", 0.1698, 0.5342, 0.4107], ["H", 0.6104, 0.6473, 0.2142], ["H", 0.0, 0.2434, 0.2184], ["H", 0.4729, 0.9275, 0.2616], ["H", 0.2842, 0.5942, 0.2112], ["H", 0.1381, 0.8924, 0.8765], ["H", 0.374, 0.1302, 0.8297], ["H", 0.8101, 0.3086, 0.9163], ["H", 0.1067, 0.3591, 0.8992]]}, "definitions": "The barrier for holes is the channel's valence edge less the insulator's, and that for electrons is the insulator's conduction edge less the channel's. By our own rule, the glass's valence edge passes over one filled level for every 20 anions, which in oxides usually puts it 0.2 to 0.7 eV under the highest, and with nitrogen can put it further. Its conduction edge passes over up to as many empty levels that are spread over fewer than ten atoms.", "run_times": ["r²SCAN and HSE06 on the channel in our DFT code, 2 runs (3 to 12 atoms): 22 to 28 s each on 16 vCPUs (AMD EPYC, Intel Xeon).", "melt, quench and vibrations of the glass with PET-MAD, 6 runs (105 atoms): 1,965 to 2,564 s each on 4 vCPUs (AMD EPYC).", "r²SCAN relaxation of the glass in our DFT code, 6 runs (105 atoms): 115 to 315 s each on 16 vCPUs (AMD EPYC).", "levels of the glass in our DFT code, once with HSE06 and twice with dielectric-dependent PBE0, 6 runs (105 atoms): 266 to 938 s each on 16 vCPUs (AMD EPYC, Intel Xeon).", "melt and quench of the film with PET-MAD, 16 runs (132 atoms): 1,989 to 4,510 s each on 4 vCPUs (AMD EPYC).", "relaxation of the sheet on the film with PET-MAD and D3, 16 runs (168 atoms): 335 to 875 s each on 4 vCPUs (AMD EPYC, Intel Xeon).", "r²SCAN+rVV10 relaxation of the stack in our DFT code, 16 runs (168 atoms): 76 to 1,269 s each on 16 vCPUs (AMD EPYC, Intel Xeon)."]}